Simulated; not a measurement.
{"formula": "Li2Co(CO3)2·4H2O", "space_group": "C2/c", "property": "band gap", "method": {"name": "HSE06, without phonons or spin–orbit coupling", "program": "dft", "known_error": "In our tests on 44 magnetic insulators of 3d metals, HSE06 missed the measured gap, mostly an edge of absorption, by 0.7 eV on average, and was usually too wide."}, "notes": ["Whether the gap is direct is judged in the zone of the magnetic cell, which is twice as large as the crystal's primitive cell and folds its bands.", "Excitations within a partly filled d shell can absorb light far below this gap.", "The remaining notes are on the crystal's structure and ground state.", "r²SCAN+U+rVV10 can choose the wrong magnetic order, or give one to a crystal that really has none."], "structure": {"cell": {"a": 8.457, "b": 6.553, "c": 14.097, "beta": 103.74}, "sites": [["Li", "8f", 0.0752, 0.1722, 0.4568], ["Co", "4e", 0, 0.447, 0.25], ["H", "8f", 0.0588, 0.1848, 0.8874], ["H", "8f", 0.1267, 0.1661, 0.6319], ["H", "8f", 0.1603, 0.4693, 0.0509], ["H", "8f", 0.1938, 0.4597, 0.9459], ["C", "8f", 0.2146, 0.2332, 0.2021], ["O", "8f", 0.0257, 0.1165, 0.5876], ["O", "8f", 0.0991, 0.3271, 0.1401], ["O", "8f", 0.1668, 0.3478, 0.8273], ["O", "8f", 0.2, 0.451, 0.5022], ["O", "8f", 0.2055, 0.229, 0.2908]], "relaxed_in": "r²SCAN+U+rVV10 (U = 2.3 eV on Co)", "starting_structure": "a calculated one from the Materials Project"}, "values": {"band_gap_eV": 5.14, "gap_type": "direct", "least_direct_gap_eV": 5.14, "sizes_of_the_largest_moments_within_atomic_spheres_μB": {"Co": 2.61}}, "ground_state": {"method": "r²SCAN+U+rVV10", "program": "dft", "energy_above_hull_meV_per_atom": 9, "band_gap_eV": 3.93, "magnetic_order": "antiferromagnetic"}, "run_times": {"this_property": ["HSE06 single point with band energies (92 atoms, 9 k-points, bands at 9 k-points, spin-polarised): 1.7 min on 32 vCPUs (Intel Xeon)."]}}